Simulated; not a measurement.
{"formula": "Sc3NiZn8", "space_group": "R3m", "property": "optical response and colour of a metal", "method": {"name": "r²SCAN", "program": "dft", "known_error": "In our tests on 21 metals, its reflectance near 633 nm missed the measured one by 4 percentage points in the median, but by 19 to 28 in copper, TiN and AuAl₂, and in an earlier test by 38 in VN."}, "notes": ["The spectrum is that of independent particles, without local fields or spin–orbit coupling. The free electrons' damping isn't calculated, but taken as 0.1 eV. The transitions between bands are smeared by 0.1 eV, and their lifetimes, which would smooth peaks and dips, are left out.", "A reflectance is a flat surface's at normal incidence, and the colour is that of its mirror reflection in daylight. They and ε are means over polarisations. The film is free-standing and has that mean ε, and the sunlight is AM1.5G. The sphere is far smaller than the wavelength, and a value for a range is a mean over photon energy. The dip is the lowest clear local minimum from 390 to 750 nm, and its place is only rough.", "The lowest plasmon is taken as the first energy at which ε₁ rises through zero with an ε₂ under 2, or under 5 if that zero is sharp. The strongest peak of energy loss can lie far higher. Over 8 eV ε₁ often grazes zero, so the plasmon can be many eV wide, and another zero could have counted. Its energy hasn't been tested against measurement."], "structure": {"cell": {"a": 5.068, "c": 25.181}, "sites": [["Sc", "3a", 0, 0, 0], ["Sc", "3a", 0, 0, 0.1257], ["Sc", "3a", 0, 0, 0.5121], ["Ni", "3a", 0, 0, 0.6208], ["Zn", "3a", 0, 0, 0.3152], ["Zn", "3a", 0, 0, 0.8166], ["Zn", "9b", 0.1664, 0.8336, 0.9008], ["Zn", "9b", 0.1675, 0.8325, 0.3976]], "relaxed_in": "r²SCAN", "starting_structure": "a calculated one from the Alexandria database"}, "values": {"unscreened_plasma_energy_of_free_electrons_eV": 3.24, "least_unscreened_plasma_energy_over_polarisations_eV": 3.02, "polarisation_of_plasmon_and_onset": "none, as they are those of the mean ε", "lowest_plasmon_eV": 13.38, "interband_onset_eV": null, "reflectance_percent": {"450 nm": 55, "550 nm": 55, "633 nm": 62, "650 nm": 63}, "permittivity_at_633_nm": {"ε1": -8.0, "ε2": 20}, "dip_in_reflectance": {"wavelength_nm": 500, "reflectance_percent": 52}, "interband_ε2": {"0.5 eV": 76, "0.75 eV": 63, "1 eV": 47, "1.25 eV": 34, "1.5 eV": 30, "2 eV": 19, "3 eV": 14, "5 eV": 11}, "plasmonic_quality_−ε1/ε2_at_633_nm": 0.41, "colour_CIELAB": {"L*": 80, "a*": 5, "b*": 2, "C*": 6}, "sunlight_absorbed_by_an_opaque_piece_percent": 38, "daylight_through_a_10_nm_film_percent": 26, "width_of_hyperbolic_range_eV": 0.0, "absorption_of_a_small_sphere_in_water_um2_per_um3": {"400 to 700 nm": 16, "700 to 1350 nm": 4.5}, "mean_interband_ε2_from_800_to_2500_nm": 47}, "ground_state": {"method": "r²SCAN", "program": "dft", "energy_above_hull_meV_per_atom": 69, "magnetic_order": "none"}, "notes_on_the_results": {"notes": ["The free electrons' plasma energy is 3.24 eV (3.3 across c and 3.0 along c). With the transitions between bands, the lowest plasmon lies at 13.38 eV, where the mean ε₁ rises through zero and ε₂, with the free electrons' part, is 0.63.", "Up to 8 eV, the mean ε₂ of the transitions between bands has a local peak of 11 at 5.1 eV. It is already over 1 at 0.3 eV, the lowest energy that is looked at, so no onset is given. A clear window, in which it stays under 1 just above the plasmon, is looked for only where the plasmon lies under 5 eV.", "At 633 nm, depending on the polarisation, it reflects 65% across c and 58% along c, a contrast of 6 points by the unrounded values.", "Between 0.5 and 5 eV, a small sphere of it in water absorbs with its most prominent peak at 3.56 eV, where its cross-section for each volume is 47 μm² per μm³ and ε is −2.3 + 7.4i for the polarisation that absorbs most. The sphere's plasmon needs ε₁ near −3.5 and a small ε₂.", "From 3.70 eV to 4.42 eV, ε₁ is negative for one polarisation and positive for another, and that is the widest of several such stretches. But to count as hyperbolic it has to be larger in size than ε₂ in both, and no such range is 0.05 eV wide. Within that stretch it comes nearest at 4.28 eV, where ε is −1.1 + 8.7i across c and 1.2 + 11i along c."]}, "run_times": {"this_property": ["r²SCAN single point with independent-particle optics (12 atoms, 392 k-points, 153 bands, k·p interpolation between the k-points): 2.6 min on 4 vCPUs (AMD EPYC)."]}}